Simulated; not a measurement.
{"formula": "Ca3Be2(HPO4)2(PO4)2·4H2O", "space_group": "P-1", "property": "elastic stiffness", "method": {"name": "r²SCAN, from the stresses under strains of about 1% with the atoms relaxed, at 0 K", "program": "dft", "known_error": "In our tests of r²SCAN on semiconductors and insulators without moments, the bulk modulus was typically 6% from the measured one (167 crystals), and the shear modulus 4%, mostly too high (57)."}, "notes": ["The constants are the independent ones, in Voigt's notation, with x along a and y in the plane of a and b.", "The first three moduli are a polycrystal's, as Hill's means of Reuss's and Voigt's bounds, and they give the sound speeds and the Debye temperature. The hydrostatic bulk modulus is a single crystal's, in the limit of zero pressure. The minimum conductivity is Cahill's estimate of what vibrations alone would carry in the same solid fully disordered, at high temperature, and isn't the crystal's.", "An elastically stable crystal can still have unstable vibrations.", "The remaining notes are on the crystal's structure and ground state.", "The gap in r²SCAN is typically 20 to 30% too narrow, by our tests."], "structure": {"cell": {"a": 7.04, "b": 7.312, "c": 7.671, "alpha": 101.74, "beta": 94.8, "gamma": 96.66}, "sites": [["Ca", "1a", 0, 0, 0], ["Ca", "2i", 0.0237, 0.2901, 0.6087], ["Be", "2i", 0.4843, 0.7344, 0.4192], ["H", "2i", 0.1705, 0.6505, 0.0308], ["H", "2i", 0.2815, 0.8171, 0.1697], ["H", "2i", 0.2723, 0.3595, 0.9534], ["H", "2i", 0.3718, 0.4814, 0.8324], ["H", "2i", 0.5028, 0.8453, 0.8818], ["P", "2i", 0.2691, 0.3565, 0.3016], ["P", "2i", 0.3164, 0.956, 0.6989], ["O", "2i", 0.0715, 0.4148, 0.332], ["O", "2i", 0.1158, 0.0123, 0.7137], ["O", "2i", 0.1497, 0.7578, 0.1244], ["O", "2i", 0.248, 0.4466, 0.8747], ["O", "2i", 0.2676, 0.2164, 0.1215], ["O", "2i", 0.3063, 0.8056, 0.5247], ["O", "2i", 0.3185, 0.2563, 0.4569], ["O", "2i", 0.365, 0.8634, 0.8627], ["O", "2i", 0.4228, 0.5241, 0.302], ["O", "2i", 0.4739, 0.122, 0.7143]], "relaxed_in": "r²SCAN", "starting_structure": "a measured one from the Crystallography Open Database"}, "values": {"bulk_modulus_GPa": 57.1, "shear_modulus_GPa": 35.2, "young_modulus_GPa": 87.7, "poisson_ratio": 0.24, "elastically_stable": true, "elastic_constants_GPa": {"C11": 101, "C12": 39.1, "C13": 49.1, "C22": 98.1, "C23": 30.6, "C33": 82.1, "C44": 40.0, "C55": 43.5, "C66": 49.3, "C14": -0.2, "C15": -2.8, "C16": -4.7, "C24": 2.4, "C25": 5.9, "C26": 3.3, "C34": -3.7, "C35": -4.6, "C36": 5.2, "C45": 5.7, "C46": 2.6, "C56": 1.5}, "density_g_per_cm3": 2.58, "hydrostatic_bulk_modulus_GPa": 56.5, "bulk_modulus_bounds_GPa": [56.5, 57.7], "shear_modulus_bounds_GPa": [33.1, 37.4], "universal_anisotropy_index": 0.67, "bulk_over_shear_modulus": 1.62, "young_moduli_along_x_y_z_GPa": [65.3, 79.0, 54.9], "linear_compressibilities_along_x_y_z_per_TPa": [3.65, 6.34, 7.72], "longitudinal_sound_speed_km_per_s": 6.35, "transverse_sound_speed_km_per_s": 3.7, "mean_sound_speed_km_per_s": 4.1, "debye_temperature_K": 571, "minimum_lattice_thermal_conductivity_W_per_m_K": 1.7}, "measured": ["Measured: density 2.56 g/cm³ (parafransoletite, X-ray cell).", "Measured: density 2.54 g/cm³ (parafransoletite, specific gravity)."], "ground_state": {"method": "r²SCAN", "program": "dft", "energy_above_hull_meV_per_atom": 0, "magnetic_order": "none"}, "run_times": {"this_property": ["r²SCAN relaxation in a fixed cell for the elastic constants, 13 runs (39 atoms, 48 k-points): from 14 s (1 step) to 33 s (7 steps) on 16 vCPUs (AMD EPYC), summing to 5.9 min."]}}